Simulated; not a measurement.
{"formula": "Zr3ZnGa3", "space_group": "C2/m", "property": "Bader charges", "method": {"name": "r²SCAN, with Bader's analysis of the density", "program": "our DFT code", "known_error": "In our tests on over 100 crystals, our DFT code's and VASP's mean charges of an element differed by 0.01 e in the median, and by about 0.3 e at most, in perchlorates, where our DFT code's match a calculation with all the electrons."}, "notes": ["Sites are numbered by element in the order of the structure's list, and are given only where an element's atoms differ by 0.05 e or more.", "A Bader charge is not an oxidation state: in a salt it's usually smaller, and in an alloy it also counts how the atoms share the space.", "Our own script averages the atoms' charges, and gives any maximum of the density on a bond between two like atoms of a non-metal or metalloid to those atoms.", "Electrons between the atoms, as in an electride, count as an atom's unless the density has a maximum there."], "structure": {"cell": {"a": 10.215, "b": 4.007, "c": 13.278, "beta": 109.22}, "sites": [["Zr", "4i", 0.0183, 0, 0.3738], ["Zr", "4i", 0.107, 0, 0.9219], ["Zr", "4i", 0.2398, 0, 0.2238], ["Zn", "4i", 0.2652, 0, 0.6128], ["Ga", "4i", 0.3693, 0, 0.4551], ["Ga", "4i", 0.3853, 0, 0.9263], ["Ga", "4i", 0.4805, 0, 0.7733]], "relaxed_in": "r²SCAN", "starting_structure": "a calculated one from the Alexandria database"}, "values": {"mean_charges_e": {"Zr": 1.35, "Zn": -0.59, "Ga": -1.15}, "charges_of_unlike_sites_e": {"Zr1": 1.36, "Zr2": 1.37, "Zr3": 1.31, "Ga1": -0.76, "Ga2": -1.37, "Ga3": -1.32}, "mean_basin_volumes_Å3": {"Zr": 16.4, "Zn": 16.7, "Ga": 20.8}}, "ground_state": {"method": "r²SCAN", "program": "our DFT code", "energy_above_hull_meV_per_atom": 12, "magnetic_order": "none"}, "run_times": {"this_property": ["Our DFT code, r²SCAN single point with Bader charges (14 atoms, 400 k-points): 19 s on 16 vCPUs (AMD EPYC)."]}}